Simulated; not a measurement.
{"formula": "K2ReO4", "space_group": "C2/m", "property": "band gap", "method": {"name": "HSE06, without phonons or spin–orbit coupling", "program": "dft", "known_error": "We have no test on such magnets, and in our tests on 44 magnetic insulators of 3d metals HSE06 missed the measured gap by 0.7 eV on average."}, "notes": ["Whether the gap is direct is judged in the zone of the magnetic cell, which is twice as large as the crystal's primitive cell and folds its bands.", "Spin–orbit coupling, which is left out, may change this gap.", "An atomic sphere holds only a third to three quarters of a 4d or 5d ion's spin.", "The remaining notes are on the crystal's structure and ground state.", "r²SCAN can choose the wrong magnetic order, or give one to a crystal that really has none."], "values": {"band_gap_eV": 2.19, "gap_type": "indirect", "least_direct_gap_eV": 2.3, "band_gap_with_spin_orbit_eV": null, "sizes_of_the_largest_moments_within_atomic_spheres_μB": {"Re": 0.3}}, "structure": {"cell": {"a": 12.606, "b": 6.147, "c": 7.409, "beta": 117.34}, "sites": [["K", "4i", 0.0115, 0, 0.235], ["K", "4i", 0.3448, 0, 0.2523], ["Re", "4i", 0.3226, 0, 0.769], ["O", "4i", 0.1632, 0, 0.6391], ["O", "4i", 0.4209, 0, 0.6566], ["O", "8j", 0.1464, 0.2474, 0.1002]], "relaxed_in": "r²SCAN", "starting_structure": "a calculated one, made by putting other elements into a structure from the Materials Project or the Crystallography Open Database and relaxing it with the learned potential PET-OMat"}, "ground_state": {"method": "r²SCAN", "program": "dft", "energy_above_hull_meV_per_atom": 33, "band_gap_eV": 1.14, "band_gap_with_spin_orbit_eV": 1.09, "magnetic_order": "antiferromagnetic"}, "notes_on_the_results": {"notes": ["HSE06 with spin–orbit coupling isn't set up here for magnets. The change that the coupling makes in r²SCAN would leave a gap of 2.14 eV, but what it does to this partly filled shell there needn't hold in HSE06."]}, "run_times": {"this_property": ["HSE06 single point with band energies (28 atoms, 18 k-points, bands at 8 k-points, spin-polarised): 89 s on 32 vCPUs (Intel Xeon)."]}}